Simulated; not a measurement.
{"formula": "C8H8N2Se", "space_group": "P2_1/c", "property": "Bader charges", "method": {"name": "r²SCAN+rVV10, with Bader's analysis of the density", "program": "our DFT code", "known_error": "In our tests on over 100 crystals, our DFT code's and VASP's mean charges of an element differed by 0.01 e in the median, and by about 0.3 e at most, in perchlorates, where our DFT code's match a calculation with all the electrons."}, "notes": ["Sites are numbered by element in the order of the structure's list, and are given only where an element's atoms differ by 0.05 e or more.", "A Bader charge is not an oxidation state: in a salt it's usually smaller, and in an alloy it also counts how the atoms share the space.", "Our own script averages the atoms' charges, and gives any maximum of the density on a bond between two like atoms of a non-metal or metalloid to those atoms.", "The remaining notes are on the crystal's structure and ground state.", "In a crystal of molecules, the gap in r²SCAN+rVV10 was typically 35 to 45% narrower than by G₀W₀ in our tests."], "values": {"mean_charges_e": {"C": 0.23, "H": 0.12, "N": -1.33, "Se": -0.19}, "charges_of_unlike_sites_e": {"C1": 0.01, "C2": -0.01, "C3": -0.04, "C4": -0.04, "C5": 0.4, "C6": 0.38, "C7": 0.85, "C8": 0.32, "H1": 0.07, "H2": 0.08, "H3": 0.06, "H4": 0.06, "H5": 0.49, "H6": 0.06, "H7": 0.07, "H8": 0.07}, "mean_basin_volumes_Å3": {"C": 10.0, "H": 6.0, "N": 12.7, "Se": 36.5}}, "structure": {"cell": {"a": 9.849, "b": 5.831, "c": 15.737, "beta": 122.02}, "sites": [["C", "4e", 0.0052, 0.0965, 0.4068], ["C", "4e", 0.0553, 0.1798, 0.2032], ["C", "4e", 0.0938, 0.7263, 0.3819], ["C", "4e", 0.1234, 0.5693, 0.9356], ["C", "4e", 0.1443, 0.5479, 0.1766], ["C", "4e", 0.1731, 0.1551, 0.7315], ["C", "4e", 0.403, 0.5425, 0.3012], ["C", "4e", 0.4152, 0.1704, 0.3817], ["H", "4e", 0.0275, 0.2533, 0.4493], ["H", "4e", 0.0778, 0.0214, 0.2446], ["H", "4e", 0.1888, 0.6002, 0.4083], ["H", "4e", 0.2403, 0.5401, 1.0023], ["H", "4e", 0.313, 0.692, 0.6952], ["H", "4e", 0.3268, 0.0635, 0.3843], ["H", "4e", 0.4848, 0.0659, 0.3605], ["H", "4e", 0.4945, 0.2536, 0.9553], ["N", "4e", 0.2879, 0.6652, 0.2226], ["N", "4e", 0.332, 0.1487, 0.8094], ["Se", "4e", 0.3839, 0.1167, 0.1193]], "relaxed_in": "r²SCAN+rVV10", "starting_structure": "a measured one from the Crystallography Open Database"}, "ground_state": {"method": "r²SCAN+rVV10", "program": "our DFT code", "energy_above_hull_meV_per_atom": 157, "magnetic_order": "none"}, "run_times": {"this_property": ["Our DFT code, r²SCAN+rVV10 single point with Bader charges (76 atoms, 60 k-points): 84 s on 16 vCPUs (Intel Xeon)."]}}